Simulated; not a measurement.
{"formula": "KSrInCl6", "space_group": "P-31c", "property": "orbital make-up of the electronic states", "method": {"name": "r²SCAN+rVV10, with Löwdin's projections of the states", "program": "our DFT code", "known_error": "In our tests on 61 crystals, our DFT code and VASP agreed within 0.05 eV on a centre and 1 point on a share nine times in ten, but another choice of orbitals often changes a share by 10 to 60% of itself, and typically moves a centre by 0.1 eV, or by 0.3 for an early metal's d and 0.7 for a metal's p."}, "notes": ["Our DFT code projects the states on free atoms' orbitals, made orthogonal by Löwdin's method, and our own script averages over energy, so counts and shares are approximate.", "A shell's centre is the mean energy of the middle 80% of its filled states, over all its element's atoms, and its marks are the means around their 10% and 90% points. Its count includes its share of the bonds, so a formally empty shell has one too.", "Energies are from the valence-band top, and states are counted down to −17 eV. A shell may have gaps between its marks, so its centre is a mean and needn't be a level. Weight in a distant band can pull a mark far out, and the centre too.", "The shares of the highest filled and the lowest empty state are means over any states that are degenerate with them. Those within 0.3 eV can differ, since a flatter band nearby can outweigh that state.", "The rest of the states lies in shells that aren't named, such as most elements' outer s, or in no orbital, as between the atoms. Most metals' empty p shells aren't projected on, so their neighbours' counts and shares take in part of that weight.", "The empty d shell of Sr is projected on for the shares, and not for the counts.", "The d shell of Sr is wide enough to take in part of the neighbours' states, so its weight in the filled states can be too high.", "These states are calculated without spin–orbit coupling, which would split In 5p.", "The remaining notes are on the crystal's structure and ground state.", "The gap of a halide in r²SCAN+rVV10 is typically 25 to 35% too narrow, by our tests."], "values": {"filled_shells": {"K 3p": {"electrons_per_atom": 6.0, "centre_eV": -10.83, "lower_mark_eV": -10.9, "upper_mark_eV": -10.8}, "In 5s": {"electrons_per_atom": 0.8, "centre_eV": -5.62, "lower_mark_eV": -13.6, "upper_mark_eV": -4.2}, "In 5p": {"electrons_per_atom": 1.4, "centre_eV": null, "lower_mark_eV": null, "upper_mark_eV": -2.1}, "Cl 3p": {"electrons_per_atom": 5.6, "centre_eV": -0.92, "lower_mark_eV": -2.5, "upper_mark_eV": -0.2}}, "shares_within_0.3_eV_of_the_valence_band_top_percent": {"Cl 3p": 98, "Sr 4d": 1, "the rest": 1}, "shares_within_0.3_eV_of_the_conduction_band_bottom_percent": {"In 5s": 50, "Cl 3p": 30, "Sr 4d": 5, "the rest": 15}, "shares_of_the_highest_filled_state_percent": {"Cl 3p": 99, "Sr 4d": 1}, "shares_of_the_lowest_empty_state_percent": {"In 5s": 42, "Cl 3p": 23, "Sr 4d": 4, "the rest": 32}}, "structure": {"cell": {"a": 7.131, "c": 12.494}, "sites": [["K", "2b", 0, 0, 0], ["Sr", "2c", "1/3", "2/3", 0.25], ["In", "2d", "2/3", "1/3", 0.25], ["Cl", "12i", 0.0381, 0.3837, 0.6325]], "relaxed_in": "r²SCAN+rVV10", "starting_structure": "a calculated one from the Alexandria database"}, "ground_state": {"method": "r²SCAN+rVV10", "program": "our DFT code", "energy_above_hull_meV_per_atom": 38, "magnetic_order": "none"}, "notes_on_the_results": {"notes": ["Part of In 5p lies far down, among the s bands, which pull its lower mark down to −13.5 eV, and can pull its centre too, which comes out at −6.64 eV, so neither is given as a value.", "The highest energy at which K 3p holds most of the states is −10.80 eV, and the next band begins 6.50 eV above that."]}, "run_times": {"this_property": ["Our DFT code, r²SCAN+rVV10 single point with density of states, 2 runs (18 atoms, 48 k-points, 405-point k-mesh for the density of states): 30 to 44 s each on 16 vCPUs (Intel Xeon).", "Of these, the runs added for the analysis of the shells (methods run: r²SCAN+rVV10) used 12 vCPU-minutes.", "Of these, the runs added for the analysis of the band edges (methods run: r²SCAN+rVV10) used 8.0 vCPU-minutes.", "A calculation may also rest on runs that weren't added for it."]}}